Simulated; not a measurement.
{"property": "capture of carriers at a defect's level", "host": "monoclinic HfO₂", "formula": "HfO2", "space_group": "P2_1/c", "defect": "Nb on a site of Hf next to Si on a site of Hf", "symbol": "Nb_Hf–Si_Hf", "level": "(-1/-2)", "method": "Every value is calculated by DFT, and not measured, in our plane-wave PAW DFT code. Each is under its method's name: the screened hybrid HSE06; DD-r²SCAN, which is r²SCAN with a share of 1/ε∞ = 0.22 of unscreened exact exchange; the middle-range hybrid HISS; or plain r²SCAN, whose gap is too narrow. The cell has 144 sites, on r²SCAN's lattice, with one mean-value k-point and smooth cutoffs centred on 510 eV (HSE06 and HISS) and 540 eV (DD-r²SCAN and r²SCAN). Each charge's start came from a search of many sites, shapes and spins in r²SCAN and HSE06, on an earlier build. HSE06 relaxed those starts. To find two states that a downhill path joins, one charge's structure is then given the other charge and relaxed. Each method relaxed both states at those spins, and followed each along the line through the minima, with closed shells kept unpolarised. Lower electronic states were searched for at both minima's structures, and not at the other points. The points take a looser SCF tolerance than the default, which moved a test's energy by under 0.2 meV. Where the carrier leaves its orbital on the defect, the difference of the two curves is extended as a straight line. Levels have Kumagai and Oba's correction (Phys. Rev. B 89, 195205), and count from that method's own band edges. The ions beyond the cell are added, as a second vibration that a point charge displaces, to the relaxation energies, Huang–Rhys factors, light, barriers and cross-sections. Cross-sections follow Alkauskas, Yan and Van de Walle (Phys. Rev. B 90, 075202), on each method's anharmonic curves. All take HSE06's electron–phonon coupling with the bands within 26 meV of the edge, uncorrected for the cell's charge, and a point charge's Sommerfeld factor at HSE06's harmonic mean mass. That analysis is by our own code. There is no spin–orbit coupling, dispersion term, vibrational entropy or narrowing of the gap by vibrations.", "lab_check": {"result": "This kind missed most of the marks that were set before it was compared with measurements. Only its levels passed. The figures are HSE06's, mostly for Si, Ge and GaN, and no gate oxide or silicon nitride was checked.", "levels": "Passed in HSE06 and DD-r²SCAN, and missed in the other two. 55 of 57 were found, and missed by 0.13 eV on average (10% of the gap), and by up to 0.67. DD-r²SCAN's missed by 0.13, HISS's by 0.18 and r²SCAN's by 0.28. Differences within a host missed by 0.14 eV, which is 90% of their mean size, though those over 0.2 eV had the right sign in 93% of pairs. The only three in oxides (Ga₂O₃ and ZnO) were all about 0.4 eV too shallow (34 to 71% of their depth). HSE06's gaps of GaN and AlN are 8% too narrow, and the other hybrids' 5 to 16% too wide. Oxides' gaps may be further off.", "relaxation_energies": "Missed. 20 were too large by 0.17 eV on average (53% of the measured mean), as an offset and not a factor, and the other hybrids' were larger still. In GaN about 0.07 eV of that comes from how the measured ones are defined. Changes within a host were good to 28%, and those over 0.1 eV had the right sign in 96% of pairs. Ten phonon energies were 37% too low, largely as they leave out the ions beyond the cell.", "light": "Missed. All 16 energies were too low, by 0.45 eV on average (17%; DD-r²SCAN's missed by 12% and HISS's by 11%) and by up to 1.3 in ZnO, though changes over 0.2 eV within a host all had the right sign. Ten widths in GaN were within 11% on average, but their order was unreliable.", "cross_sections": "Missed badly. 30 of 44 got a value. The 16 that release under three times their relaxation energy were off by a median factor of 10, and by up to 10⁵. The other 14 were off by a median factor of about 6,000, and by up to 10¹⁰ or more, nearly all too low, as were all 7 at attractive centres.", "barriers": "Missed. The cross-sections' own had a value for only 11, which missed by 0.02 eV on average, or as much as their size. Of the 16 classical barriers on the curves, 8 were under 0.1 eV, and the rest were 0.12 to 2.3 eV. So a high barrier or a small cross-section here doesn't show that the real capture is slow."}, "known_error": "A random sample, of 69 levels of 25 defects, was repeated in HSE06 in a cell about twice as large, at one k-point. In gaps over 2 eV the levels moved by 0.3% of the gap on average, the relaxation energies by 1.5% of their mean and the barriers by 5% of theirs. In narrower gaps those were 1.3%, 7% and 27%, the last mostly in a few cases. Cross-sections typically moved under twofold, but at worst by over 10⁵ (in Ge). By the later, fuller set of those repeats, about one in nine distances between the minima, and one in seven Huang–Rhys factors, moved by 10% or more. Searching 26 crossings in all coordinates changed their barriers by about 20% of their mean, and lowered 5 by over 0.1 eV. In a small cell, VASP's HSE06 repeated 172 sums of the two relaxation energies to 0.3% of their mean in the wider gaps, and to 0.5% in the narrower. In one more it ended in another electronic state, and was 55% higher. A barrier that rests on an extended curve is rough. Searching 61 defects again, with three times the random moves, found a lower state at 7 of their 183 stable charges (4%).", "definitions": "Q is the mass-weighted distance along the straight line from the higher charge's minimum (x = 0) to the lower's (x = 1). A charge's relaxation energy is its energy at the other's structure above its own minimum. Its phonon energy is from the cell's curvature along Q about that minimum, and its Huang–Rhys factor counts the phonons in its relaxation. A barrier on the curves is the least classical energy at which the two states meet, with the carrier at its band's edge. Tunnelling or a crossing off the line can make a real activation energy far lower, and a repulsive centre's field adds to it. Marcus's is (released − λ)²/4λ, for the mean relaxation energy λ, where the two are within twofold. A capture is inverted if it releases more than the final charge's relaxation energy. Light's energies are vertical ones, between the level and that band's edge. They're given where they lie in the gap and both charges keep the carrier on the defect, and don't show that it glows. A width is at half height, for a Gaussian. It takes one vibration along the line for all those in the cell, and so is narrower than they would give wherever soft and stiff ones both take part. A cross-section is for direct capture by many phonons alone, into one final structure, and is the coefficient over √(3kT/m), with the density-of-states mass. It leaves out capture through excited or hydrogen-like states, other vibrations, Auger capture and light, so a real one can be far larger. The carrier is taken to be in its band, though many oxides trap holes by themselves. A host's atom between the sites, with an empty site beside it, has sometimes just swung aside by about 1 Å, with its bonds whole. A small v is a vacancy.", "notes_with_values_in_HSE06_unless_they_name_another_method": ["In this host HSE06 traps a hole with no defect, about 0.11 eV from its band's edge. So a defect binds one only by as much as its level is deeper than that.", "Some of these results are doubtful; see the notes after them."], "band_gap_eV": {"HSE06": 5.72, "DD-r²SCAN": 6.58, "HISS": 6.58, "r²SCAN": 4.59}, "level_above_valence_band_eV": {"HSE06": 4.46, "DD-r²SCAN": 4.8, "HISS": 4.95, "r²SCAN": 3.72}, "distance_between_the_minima_u½Å": {"HSE06": 1.45, "DD-r²SCAN": 1.47, "HISS": 1.44, "r²SCAN": 1.44}, "longest_move_of_an_atom_Å": {"HSE06": 0.13, "DD-r²SCAN": 0.13, "HISS": 0.13, "r²SCAN": 0.13}, "part_of_each_relaxation_energy_from_ions_beyond_the_cell_eV": 0.28, "states": [{"charge": -1, "net_spin_μB": 2, "structure_in_HSE06": "One Nb lies on a 7-fold site of Hf, with 7 O at 1.97 to 2.28 Å. One Si lies 0.62 Å from a 7-fold site of Hf, with 3 O at 1.66 to 1.69 Å. Those two atoms are 3.65 Å apart."}, {"charge": -2, "net_spin_μB": 1, "structure_in_HSE06": "One Nb lies on a 7-fold site of Hf, with 7 O at 2.09 to 2.30 Å. One Si lies 0.63 Å from a 7-fold site of Hf, with 3 O at 1.64 to 1.70 Å. Those two atoms are 3.70 Å apart."}], "electron_capture": {"reaction": "Nb_Hf–Si_Hf(-1) + e⁻ → Nb_Hf–Si_Hf(-2)", "centre": "repulsive", "energy_released_eV": {"HSE06": 1.26, "DD-r²SCAN": 1.78, "HISS": 1.62, "r²SCAN": 0.87}}, "hole_capture": {"reaction": "Nb_Hf–Si_Hf(-2) + h⁺ → Nb_Hf–Si_Hf(-1)", "centre": "attractive", "energy_released_eV": {"HSE06": 4.46, "DD-r²SCAN": 4.8, "HISS": 4.95, "r²SCAN": 3.72}}, "agreement_between_methods": {"the_level_lies": {"in the gap's upper half": "HSE06, DD-r²SCAN, HISS and r²SCAN"}}, "atoms_in_HSE06": {"bonds_and_near_distances_that_change_most_Å_from_-1_to_-2": ["O4–Nb1 1.972 → 2.089", "O6–Nb1 2.121 → 2.215", "O2–Nb1 2.069 → 2.160", "Hf1–O4 2.196 → 2.117", "Hf2–O6 2.249 → 2.178", "Hf3–O4 2.086 → 2.016"], "columns": "atom | place at x = 0, in Å from the defect's middle | move to x = 1, in Å | moments at x = 0 and 1, in μB | Bader charges likewise", "nearest_atoms": ["Nb1 | -1.15 -1.38 0.32 | -0.05 -0.01 0.00 | 0.79 1.51 | 2.56 2.13", "Si1 | 1.15 1.38 -0.32 | 0.01 0.02 -0.02 | 0.56 -0.55 | 2.51 2.50", "O1 | 0.53 2.65 0.55 | 0.01 0.03 -0.01 | 0.06 -0.06 | -1.55 -1.55", "O2 | -0.09 0.24 -0.40 | 0.05 0.03 -0.04 | 0.07 -0.01 | -1.50 -1.54", "O3 | 0.92 1.90 -1.92 | 0.01 0.03 -0.02 | 0.05 -0.05 | -1.53 -1.53", "O4 | 0.47 -2.48 0.55 | 0.09 0.01 0.01 | 0.02 0.04 | -1.32 -1.35", "O5 | -0.43 -0.71 2.16 | -0.01 0.00 0.02 | 0.02 0.03 | -1.33 -1.34", "O6 | -2.71 -0.27 1.24 | -0.11 0.04 0.07 | 0.01 0.04 | -1.38 -1.40", "O7 | -1.79 -2.86 -1.13 | -0.04 -0.03 -0.05 | 0.03 0.04 | -1.39 -1.40", "O8 | -2.23 -2.91 1.47 | -0.04 -0.05 0.01 | 0.02 0.04 | -1.39 -1.40", "O9 | -2.30 -0.34 -1.35 | -0.04 0.02 -0.02 | 0.02 0.03 | -1.38 -1.40", "O10 | 3.41 2.44 -1.27 | 0.02 0.01 -0.01 | 0.03 -0.04 | -1.38 -1.38", "O11 | 2.43 -0.36 1.37 | 0.02 0.01 0.01 | 0.05 -0.04 | -1.36 -1.36", "O12 | 2.91 -0.44 -1.42 | 0.01 0.00 0.00 | 0.03 -0.03 | -1.36 -1.36", "Hf1 | 1.32 -1.77 2.45 | -0.01 0.00 -0.03 | 0.01 0.00 | 2.77 2.76", "Hf2 | -3.81 -1.81 2.45 | 0.01 0.01 0.00 | 0.01 0.02 | 2.77 2.76", "Hf3 | 1.73 -3.98 -0.16 | -0.01 0.02 0.01 | 0.01 0.02 | 2.77 2.75"]}, "host_crystal": {"primitive_cell_Å": ["5.1136 0.0000 -0.0068", "0.0000 5.1816 0.0000", "-0.8647 0.0000 5.2237"], "supercell_matrix": [[-1, 2, -1], [1, 2, 1], [2, -1, -1]], "nearest_image_Å": 12.4, "means_over_directions_in_r²SCAN": {"optical_permittivity": 4.55, "static_permittivity": 17.6, "mean_longitudinal_optical_phonon_meV": 83}, "masses_of_one_band_and_valley_in_HSE06": {"electron": {"density_of_states": 1.6, "harmonic_mean": 1.3}, "hole": {"density_of_states": 3.1, "harmonic_mean": 2.7}}}, "notes_on_the_results": {"notes_with_values_in_HSE06_unless_they_name_another_method": ["This Nb_Hf–Si_Hf(-1) lies 0.44 eV above the lowest that was found at that charge, and so is metastable. The level between the two charges' lowest states is at 4.89 eV from the valence band's edge.", "Nb_Hf–Si_Hf(-2) has opposed moments, and may be a broken-symmetry stand-in for its true spin state.", "In HSE06, DD-r²SCAN, HISS and r²SCAN the carrier couldn't be followed, since in HSE06 another atom's moment also reverses between the two states, so there are no curves."]}, "run_times": ["HSE06 relaxation and search for lower electronic states in our DFT code, 4 runs (144 atoms): 33 to 89 s each on one H100.", "HSE06 in our DFT code: both charges' relaxations, the points of both curves, and the searches for lower electronic states (144 atoms): 420 s on one H100.", "HSE06 relaxation of the perfect supercell, and band edges in the primitive cell, in our DFT code (144 atoms): 19 s on one H200.", "HSE06 electron–phonon couplings with the band edges in our DFT code (144 atoms): 237 s on one H100.", "DD-r²SCAN in our DFT code: both charges' relaxations, the points of both curves, and the searches for lower electronic states (144 atoms): 524 s on one H100.", "DD-r²SCAN relaxation of the perfect supercell, and band edges in the primitive cell, in our DFT code (144 atoms): 17 s on one H200.", "HISS in our DFT code: both charges' relaxations, the points of both curves, and the searches for lower electronic states (144 atoms): 509 s on one H100.", "HISS relaxation of the perfect supercell, and band edges in the primitive cell, in our DFT code (144 atoms): 49 s on one H200.", "r²SCAN in our DFT code: both charges' relaxations, the points of both curves, and the searches for lower electronic states (144 atoms): 2,193 s on 32 vCPUs (AMD EPYC 9755).", "r²SCAN relaxation of the perfect supercell, and band edges in the primitive cell, in our DFT code (144 atoms): 20 s on 32 vCPUs (AMD EPYC)."]}